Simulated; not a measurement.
{"subject": "Diffusion of Ar along the Σ5 (310)[001] symmetric tilt boundary of Cu (fcc)", "series": ["Solutes and the host's own atoms diffusing along the Σ5 (310)[001] symmetric tilt boundary of Cu (fcc), in which the moving element changes", "Diffusion of Ar along grain boundaries of Cu (fcc), in which the boundary changes", "Diffusion of Ar along the Σ5 (310)[001] symmetric tilt boundary of metals, in which the host changes"], "method": "Plane-wave PAW r²SCAN, at a cutoff of 450 eV, with no spin–orbit coupling, zero-point energy, tunnelling or entropy. The periodic cell has 160 sites and one defect, 9.1 Å from its images. Its size is fixed, as are the atoms at its second boundary, 11.6 Å away. The perfect crystal's cell has 108 sites, and meshes that are about as dense. A learned potential proposed the defect's forms and the hops between them, some of several atoms at once, within about 4.5 Å of the boundary. An optimiser of ours then relaxed on r²SCAN's forces the forms that might be lowest, and the forms and saddles of the lowest routes, aiming at 0.03 eV/Å, on 4 k-points and with a Gaussian smearing of 0.25 eV. Those runs had no spin. It passed by those of the host's hops that the potential, corrected by the case's DFT results, put about 0.3 eV or more under their route's top. Hops in which atoms pass from site to site in a ring round the cell were left out. Each relaxed hop was traced from end to end, in steps that move no atom by more than about 1 Å, so a short one may have no points but its ends and its top. No frequencies were calculated. Each energy is a single point on 32 k-points, with a search for lower electronic states, extrapolated from a smearing of 0.15 eV. There the program solves a few k-points and interpolates to the rest, and the search's trials take a coarser mesh. The other methods are such single points on r²SCAN's deciding structures, on 32 k-points, scaled to their own volume of Cu: PBEsol (360 eV, lengths × 0.9964) and RPBE (360 eV, lengths × 1.0269). Lengths, charges and moments are r²SCAN's. A route is a chain of hops that carries Ar on without end, at least partly along the named direction, and its migration barrier is its highest point over that defect's lowest form. A guest and its vacancy or extra atom travel together, within about half the cell's width, so routes on which they part are left out. Each activation energy counts from the lowest state in its own cell, so where the boundary binds the mover it can have a higher one than the crystal and still carry more. An activation energy adds the cost of forming that defect from the lowest state of Ar in the same cell, with the host's atoms taken from or given to the perfect crystal.", "known_errors": "In random cases without a gap, a second search, twice as hard and on another potential, changed the easiest direction's value by 0.03 eV on average (2% of the mean value), and by over 0.1 eV in 4 of 32, and the other direction's by 0.02 eV on average (1% of the mean value), and by over 0.1 eV in 3 of 32. In tests, mostly of metals' grain boundaries, a new search in a cell of about twice the area changed the easiest direction's value by 0.15 eV on average (8% of the mean value), and by over 0.1 eV in 7 of 12, and the other direction's by 0.13 eV on average (6% of the mean value), and by over 0.1 eV in 3 of 11. One ordered boundary or interface at 0 K isn't a real one, which is more disordered and has many routes.", "lab_check": "This sort missed its lab check, of activation energies in metals. Differences between guests in one metal were off by 0.41 eV, or 148% of their measured size. Differences between metals' self-diffusion were off by 0.50 eV, or 54% of their measured size. Most guests' measurements are of the triple product, which includes segregation, and were compared with the route's top over the guest in the perfect crystal. The median of three of our higher-energy boundaries stood for a polycrystal. Each was taken in its easiest direction, though a real polycrystal needs the harder ones too.", "clean_boundary": {"method": "r²SCAN", "crystal": "fcc", "sigma": 5, "disorientation_deg": 36.87, "energy_J_m2": 0.972, "excess_volume_A": 0.33, "work_of_separation_J_m2": 2.82, "roomiest_hole_radius_A": 2.03, "roomiest_hole_radius_in_the_bulk_A": 1.79, "repeat_in_coincidence_cells": 1, "found_by": "A search of 1,189 trials on interatomic potentials, ranked by the learned PET-MAD, varied the grains' slide, the boundary's number of atoms and its repeat, at the crystal's composition. r²SCAN relaxed the lowest candidates, and this is the lowest of those that ended soundly, or the simplest that ties with it."}, "doubts": ["Some of these results are doubtful; see the notes after them."], "in_the_perfect_crystal": [{"defect": "Ar on a site", "searched": {"PET-MAD": {"starts": 5, "forms": 1}, "r²SCAN": {"forms": 1}}, "forms": [{"form": "A", "Ar": {"neighbours_A": {"Cu": [2.67, 2.67, 2.67, 2.67, 2.67, 2.67, 2.67, 2.67, 2.67, 2.67, 2.67, 2.67]}, "next_atom_beyond_those_A": 3.57, "Voronoi_volume_A3": 13.4, "from_the_nearest_Cu_site_A": 0.01, "Bader_charge_e": -0.15}, "over_the_lowest_form_eV": {"r²SCAN": 0.0}}], "lowest_form_over_the_lowest_state_of_Ar_here_eV": {"r²SCAN": 0.01, "PBEsol": 0.0, "RPBE": 0.03}}, {"defect": "Ar in place of Cu, with one Cu vacancy", "searched": {"PET-MAD": {"starts": 20, "forms": 5, "paths": 7}, "r²SCAN": {"forms": 2, "paths": 1}}, "forms": [{"form": "A", "Ar": {"neighbours_A": {"Cu": [2.44, 2.44, 2.44, 2.44]}, "next_atom_beyond_those_A": 2.89, "Voronoi_volume_A3": 16.1, "from_the_nearest_Cu_site_A": 1.26, "Bader_charge_e": -0.11}, "emptiest_Cu_site_before_it_was_emptied": {"neighbours_A": {"Cu": [2.53, 2.53, 2.53, 2.53, 2.53, 2.53, 2.53, 2.53, 2.53, 2.53, 2.53, 2.53]}, "next_atom_beyond_those_A": 3.58, "Voronoi_volume_A3": 11.4}, "nearest_atom_to_that_site_now_A": 1.27, "Ar_to_that_A": 1.27, "over_the_lowest_form_eV": {"r²SCAN": 0.0}}, {"form": "B", "Ar": {"neighbours_A": {"Cu": [2.66, 2.66, 2.66, 2.66, 2.67, 2.67, 2.67, 2.67, 2.68, 2.68, 2.7, 2.7]}, "next_atom_beyond_those_A": 3.56, "Voronoi_volume_A3": 13.5, "from_the_nearest_Cu_site_A": 0.01, "Bader_charge_e": -0.15}, "emptiest_Cu_site_before_it_was_emptied": {"neighbours_A": {"Cu": [2.53, 2.53, 2.53, 2.53, 2.53, 2.53, 2.53, 2.53, 2.53, 2.53, 2.53, 2.53]}, "next_atom_beyond_those_A": 3.58, "Voronoi_volume_A3": 11.4}, "nearest_atom_to_that_site_now_A": 2.37, "Ar_to_that_A": 4.37, "over_the_lowest_form_eV": {"r²SCAN": 1.13}}], "lowest_form_over_the_lowest_state_of_Ar_here_eV": {"r²SCAN": 0.0, "PBEsol": 0.14, "RPBE": 0.0}, "main_hops": [{"hop": 1, "between_forms": ["A", "B"], "atoms_that_move_A": [["Cu", 2.38], ["Ar", 1.26]], "Ar_at_the_top": {"neighbours_A": {"Cu": [2.51, 2.53, 2.57, 2.64, 2.66, 2.73, 2.78, 2.8, 2.81, 2.83, 2.87, 2.93]}, "next_atom_beyond_those_A": 3.3, "Voronoi_volume_A3": 14.1, "Bader_charge_e": -0.14}, "top_over_its_two_ends_eV": {"r²SCAN": [1.31, 0.18]}, "top_over_the_lowest_form_eV": {"r²SCAN": 1.31}}], "lowest_route_in_any_direction": {"hops_in_a_repeat": 4, "repeat_A": 2.53, "highest_hop": 1, "migration_barrier_eV": {"r²SCAN": 1.31, "PBEsol": 1.3, "RPBE": 1.14}}}, {"defect": "Ar as an interstitial, or on a site beside an interstitial Cu atom", "not_calculated": "The learned potential put this defect's forms, and any routes that it found, over 1 eV above another's."}], "at_the_boundary": [{"defect": "Ar on a site", "searched": {"PET-MAD": {"starts": 25, "forms": 9}, "r²SCAN": {"forms": 2}}, "forms": [{"form": "A", "Ar": {"height_A": 0.0, "neighbours_A": {"Cu": [2.69, 2.69, 2.69, 2.69, 2.82, 2.82, 2.93, 2.93, 2.98, 2.99, 2.99, 2.99, 3.11, 3.11]}, "next_atom_beyond_those_A": 3.46, "Voronoi_volume_A3": 16.2, "from_the_nearest_Cu_site_A": 0.22, "Bader_charge_e": -0.11}, "over_the_lowest_form_eV": {"r²SCAN": 0.0}}], "lowest_form_over_the_lowest_state_of_Ar_here_eV": {"r²SCAN": 0.74, "PBEsol": 0.58, "RPBE": 0.74}}, {"defect": "Ar in place of Cu, with one Cu vacancy", "searched": {"PET-MAD": {"starts": 202, "forms": 106, "paths": 148}, "r²SCAN": {"forms": 15, "paths": 12, "further_tops_looked_at": 7}}, "forms": [{"form": "A", "Ar": {"height_A": 0.0, "neighbours_A": {"Cu": [2.71, 2.72, 2.93, 3.02, 3.02, 3.02, 3.02, 3.08, 3.08, 3.26, 3.26, 3.26, 3.27]}, "next_atom_beyond_those_A": 3.44, "Voronoi_volume_A3": 19.1, "from_the_nearest_Cu_site_A": 1.15, "Bader_charge_e": -0.1}, "emptiest_Cu_site_before_it_was_emptied": {"height_A": 1.15, "neighbours_A": {"Cu": [2.29, 2.42, 2.44, 2.44, 2.44, 2.51, 2.52, 2.52, 2.65, 2.65]}, "next_atom_beyond_those_A": 3.43, "Voronoi_volume_A3": 11.9}, "nearest_atom_to_that_site_now_A": 1.15, "Ar_to_that_A": 1.15, "over_the_lowest_form_eV": {"r²SCAN": 0.0}}, {"form": "B", "Ar": {"height_A": 0.69, "neighbours_A": {"Cu": [2.5, 2.58, 2.63, 2.69, 2.78, 3.01, 3.03, 3.08]}, "next_atom_beyond_those_A": 3.18, "Voronoi_volume_A3": 17.6, "from_the_nearest_Cu_site_A": 1.14, "Bader_charge_e": -0.1}, "emptiest_Cu_site_before_it_was_emptied": {"height_A": 0.0, "neighbours_A": {"Cu": [2.41, 2.41, 2.43, 2.43, 2.43, 2.43, 2.51, 2.51, 2.56, 2.56]}, "next_atom_beyond_those_A": 3.46, "Voronoi_volume_A3": 11.4}, "nearest_atom_to_that_site_now_A": 1.34, "Ar_to_that_A": 1.34, "over_the_lowest_form_eV": {"r²SCAN": 1.11}}, {"form": "C", "Ar": {"height_A": 0.49, "neighbours_A": {"Cu": [2.25, 2.48, 2.48]}, "next_atom_beyond_those_A": 2.89, "Voronoi_volume_A3": 17.3, "from_the_nearest_Cu_site_A": 1.2, "Bader_charge_e": -0.11}, "emptiest_Cu_site_before_it_was_emptied": {"height_A": 0.0, "neighbours_A": {"Cu": [2.41, 2.41, 2.43, 2.43, 2.43, 2.43, 2.51, 2.51, 2.56, 2.56]}, "next_atom_beyond_those_A": 3.46, "Voronoi_volume_A3": 11.4}, "nearest_atom_to_that_site_now_A": 1.33, "Ar_to_that_A": 1.33, "over_the_lowest_form_eV": {"r²SCAN": 1.33}}, {"form": "D", "Ar": {"height_A": 0.37, "neighbours_A": {"Cu": [2.57, 2.58, 2.72, 2.73, 2.81]}, "next_atom_beyond_those_A": 3.17, "Voronoi_volume_A3": 20.3, "from_the_nearest_Cu_site_A": 1.21, "Bader_charge_e": -0.09}, "emptiest_Cu_site_before_it_was_emptied": {"height_A": 0.0, "neighbours_A": {"Cu": [2.41, 2.41, 2.43, 2.43, 2.43, 2.43, 2.51, 2.51, 2.56, 2.56]}, "next_atom_beyond_those_A": 3.46, "Voronoi_volume_A3": 11.4}, "nearest_atom_to_that_site_now_A": 1.96, "Ar_to_that_A": 1.96, "host_atoms_well_off_their_sites": 2, "over_the_lowest_form_eV": {"r²SCAN": 1.56}}], "lowest_form_over_the_lowest_state_of_Ar_here_eV": {"r²SCAN": 0.0, "PBEsol": 0.0, "RPBE": 0.0}, "main_hops": [{"hop": 1, "between_forms": ["one that isn't listed", "one that isn't listed"], "atoms_that_move_A": [["Cu", 1.79], ["Cu", 1.47], ["Ar", 1.21]], "Ar_at_the_top": {"height_A": 1.88, "neighbours_A": {"Cu": [2.3, 2.55, 2.7, 2.82, 2.84, 2.89]}, "next_atom_beyond_those_A": 3.05, "Voronoi_volume_A3": 17.3, "Bader_charge_e": -0.11}, "top_over_the_lowest_form_eV": {"r²SCAN": 1.92}}, {"hop": 2, "between_forms": ["B", "D"], "atoms_that_move_A": [["Cu", 2.71], ["Cu", 1.19], ["Ar", 1.14]], "Ar_at_the_top": {"height_A": 0.24, "neighbours_A": {"Cu": [2.37, 2.52, 2.56, 2.81, 2.83]}, "next_atom_beyond_those_A": 3.12, "Voronoi_volume_A3": 18.0, "Bader_charge_e": -0.1}, "top_over_its_two_ends_eV": {"r²SCAN": [0.92, 0.47]}, "top_over_the_lowest_form_eV": {"r²SCAN": 2.03}}, {"hop": 3, "between_forms": ["one that isn't listed", "one that isn't listed"], "atoms_that_move_A": [["Cu", 3.11]], "Cu_at_the_top": {"height_A": 1.97, "neighbours_A": {"Cu": [2.24, 2.37, 2.41, 2.5, 2.6], "Ar": [2.39]}, "next_atom_beyond_those_A": 2.99, "Voronoi_volume_A3": 14.5, "Bader_charge_e": 0.13}, "top_over_the_lowest_form_eV": {"r²SCAN": 2.15}}, {"hop": 4, "between_forms": ["one that isn't listed", "one that isn't listed"], "atoms_that_move_A": [["Cu", 1.8]], "Cu_at_the_top": {"height_A": 1.76, "neighbours_A": {"Cu": [2.35, 2.42, 2.45, 2.47, 2.58, 2.65, 2.87, 2.89, 2.94, 2.98]}, "next_atom_beyond_those_A": 3.26, "Voronoi_volume_A3": 14.3, "Bader_charge_e": 0.03}, "top_over_the_lowest_form_eV": {"r²SCAN": 2.2}}, {"hop": 5, "between_forms": ["A", "one that isn't listed"], "atoms_that_move_A": [["Cu", 3.25], ["Ar", 1.63]], "Ar_at_the_top": {"height_A": 0.68, "neighbours_A": {"Cu": [2.22, 2.61, 2.68, 2.74, 2.77, 3.01]}, "next_atom_beyond_those_A": 3.02, "Voronoi_volume_A3": 16.6, "Bader_charge_e": -0.12}, "top_over_the_lowest_form_eV": {"r²SCAN": 2.2}}, {"hop": 6, "between_forms": ["B", "C"], "atoms_that_move_A": [["Cu", 3.11], ["Ar", 1.56]], "Ar_at_the_top": {"height_A": 0.37, "neighbours_A": {"Cu": [2.42, 2.43, 2.55, 2.56, 2.7, 2.8, 2.97]}, "next_atom_beyond_those_A": 3.04, "Voronoi_volume_A3": 16.0, "Bader_charge_e": -0.13}, "top_over_its_two_ends_eV": {"r²SCAN": [1.11, 0.9]}, "top_over_the_lowest_form_eV": {"r²SCAN": 2.23}}], "lowest_route_along_[001]": {"hops_in_a_repeat": 8, "repeat_A": {"[001]": 3.58, "[1-30]": 0.0}, "highest_hop": 2, "migration_barrier_eV": {"r²SCAN": 2.03, "PBEsol": 2.05, "RPBE": 1.85}}, "lowest_route_along_[1-30]": {"highest_hop": 6, "migration_barrier_eV": {"r²SCAN": 2.23, "PBEsol": 2.22, "RPBE": 2.08}}}, {"defect": "Ar as an interstitial, or on a site beside an interstitial Cu atom", "searched": {"PET-MAD": {"starts": 143, "forms": 72, "paths": 723}, "r²SCAN": {"forms": 16, "paths": 10, "further_tops_looked_at": 22}}, "forms": [{"form": "A", "Ar": {"height_A": 0.0, "neighbours_A": {"Cu": [2.71, 2.72, 2.72, 2.72, 2.84, 2.84, 2.92, 2.93, 3.03, 3.03, 3.04, 3.04, 3.11, 3.12, 3.38, 3.38]}, "next_atom_beyond_those_A": 3.56, "Voronoi_volume_A3": 16.5, "from_the_nearest_Cu_site_A": 0.23, "Bader_charge_e": -0.1}, "Cu_atom_farthest_off_a_site": {"height_A": 0.01, "neighbours_A": {"Cu": [2.31, 2.31, 2.31, 2.36, 2.36, 2.36, 2.36, 2.51, 2.51, 2.79, 2.81]}, "next_atom_beyond_those_A": 3.81, "Voronoi_volume_A3": 10.4, "from_the_nearest_Cu_site_A": 1.92}, "Ar_to_that_A": 3.96, "host_atoms_well_off_their_sites": 1, "over_the_lowest_form_eV": {"r²SCAN": 0.0}}, {"form": "B", "Ar": {"height_A": 0.02, "neighbours_A": {"Cu": [2.35, 2.42]}, "next_atom_beyond_those_A": 2.82, "Voronoi_volume_A3": 17.0, "from_the_nearest_Cu_site_A": 1.27, "Bader_charge_e": -0.11}, "Cu_atom_farthest_off_a_site": {"height_A": 0.11, "neighbours_A": {"Cu": [2.28, 2.29, 2.32, 2.34, 2.35, 2.37, 2.41, 2.47, 2.59, 2.66]}, "next_atom_beyond_those_A": 3.0, "Voronoi_volume_A3": 10.4, "from_the_nearest_Cu_site_A": 1.94}, "Ar_to_that_A": 4.93, "host_atoms_well_off_their_sites": 2, "over_the_lowest_form_eV": {"r²SCAN": 0.42}}, {"form": "C", "Ar": {"height_A": 0.86, "neighbours_A": {"Cu": [2.3, 2.53, 2.61, 2.65, 2.81, 2.87, 2.9, 2.91, 2.96]}, "next_atom_beyond_those_A": 3.06, "Voronoi_volume_A3": 15.7, "from_the_nearest_Cu_site_A": 0.5, "Bader_charge_e": -0.13}, "Cu_atom_farthest_off_a_site": {"height_A": 0.09, "neighbours_A": {"Cu": [2.28, 2.3, 2.32, 2.34, 2.36, 2.37, 2.38, 2.52, 2.53, 2.67, 2.94]}, "next_atom_beyond_those_A": 3.5, "Voronoi_volume_A3": 10.3, "from_the_nearest_Cu_site_A": 1.93}, "Ar_to_that_A": 5.28, "host_atoms_well_off_their_sites": 1, "over_the_lowest_form_eV": {"r²SCAN": 0.48}}, {"form": "D", "Ar": {"height_A": 1.78, "neighbours_A": {"Cu": [2.41, 2.62, 2.63, 2.7, 2.77, 2.79, 2.85, 2.96, 3.07, 3.13]}, "next_atom_beyond_those_A": 3.16, "Voronoi_volume_A3": 16.1, "from_the_nearest_Cu_site_A": 0.72, "Bader_charge_e": -0.12}, "Cu_atom_farthest_off_a_site": {"height_A": 0.16, "neighbours_A": {"Cu": [2.28, 2.31, 2.31, 2.33, 2.33, 2.37, 2.4, 2.4, 2.49, 2.64]}, "next_atom_beyond_those_A": 3.11, "Voronoi_volume_A3": 10.2, "from_the_nearest_Cu_site_A": 1.94}, "Ar_to_that_A": 4.14, "host_atoms_well_off_their_sites": 2, "over_the_lowest_form_eV": {"r²SCAN": 1.0}}, {"form": "E", "Ar": {"height_A": 1.53, "neighbours_A": {"Cu": [2.45, 2.58, 2.6, 2.71, 2.73, 2.77, 2.82, 2.9, 3.0, 3.06, 3.12]}, "next_atom_beyond_those_A": 3.3, "Voronoi_volume_A3": 15.7, "from_the_nearest_Cu_site_A": 0.77, "Bader_charge_e": -0.12}, "Cu_atom_farthest_off_a_site": {"height_A": 0.27, "neighbours_A": {"Cu": [2.3, 2.34, 2.35, 2.36, 2.39, 2.42, 2.47, 2.59, 2.59, 2.59, 2.62]}, "next_atom_beyond_those_A": 3.23, "Voronoi_volume_A3": 10.7, "from_the_nearest_Cu_site_A": 1.82}, "Ar_to_that_A": 4.71, "host_atoms_well_off_their_sites": 3, "over_the_lowest_form_eV": {"r²SCAN": 1.19}}], "lowest_form_over_the_lowest_state_of_Ar_here_eV": {"r²SCAN": 0.87, "PBEsol": 0.73, "RPBE": 0.85}, "main_hops": [{"hop": 1, "between_forms": ["B", "C"], "atoms_that_move_A": [["Cu", 2.25], ["Ar", 1.17]], "Ar_at_the_top": {"height_A": 0.65, "neighbours_A": {"Cu": [2.28, 2.46, 2.67, 2.69, 2.77]}, "next_atom_beyond_those_A": 3.0, "Voronoi_volume_A3": 16.0, "Bader_charge_e": -0.12}, "top_over_its_two_ends_eV": {"r²SCAN": [0.53, 0.47]}, "top_over_the_lowest_form_eV": {"r²SCAN": 0.95}}, {"hop": 2, "between_forms": ["A", "one that isn't listed"], "atoms_that_move_A": [["Cu", 2.29], ["Cu", 2.01], ["Cu", 1.84], ["Ar", 1.63]], "Ar_at_the_top": {"height_A": 0.63, "neighbours_A": {"Cu": [2.43, 2.47, 2.58, 2.63, 2.74, 2.84, 2.87]}, "next_atom_beyond_those_A": 3.16, "Voronoi_volume_A3": 16.2, "Bader_charge_e": -0.11}, "top_over_the_lowest_form_eV": {"r²SCAN": 0.95}}, {"hop": 3, "between_forms": ["one that isn't listed", "E"], "atoms_that_move_A": [["Cu", 1.27], ["Cu", 1.08], ["Ar", 0.89]], "Ar_at_the_top": {"height_A": 1.42, "neighbours_A": {"Cu": [2.42, 2.57, 2.62, 2.71, 2.73, 2.75, 2.79, 2.8, 2.84, 2.93]}, "next_atom_beyond_those_A": 3.12, "Voronoi_volume_A3": 15.0, "Bader_charge_e": -0.13}, "top_over_the_lowest_form_eV": {"r²SCAN": 1.23}}, {"hop": 4, "between_forms": ["D", "E"], "atoms_that_move_A": [["Cu", 2.25], ["Cu", 2.01], ["Cu", 1.75], ["Cu", 1.67], ["Ar", 1.15]], "Ar_at_the_top": {"height_A": 1.62, "neighbours_A": {"Cu": [2.42, 2.54, 2.62, 2.68, 2.73, 2.82, 2.93, 2.95, 3.01]}, "next_atom_beyond_those_A": 3.11, "Voronoi_volume_A3": 15.9, "Bader_charge_e": -0.12}, "top_over_its_two_ends_eV": {"r²SCAN": [0.23, 0.04]}, "top_over_the_lowest_form_eV": {"r²SCAN": 1.23}}], "lowest_route_along_[001]": {"hops_in_a_repeat": 8, "repeat_A": {"[001]": 3.58, "[1-30]": 0.0}, "highest_hop": 2, "migration_barrier_eV": {"r²SCAN": 0.95, "PBEsol": 1.03, "RPBE": 0.88}}, "lowest_route_along_[1-30]": {"hops_in_a_repeat": 8, "repeat_A": {"[001]": 0.0, "[1-30]": 5.65}, "highest_hop": 4, "migration_barrier_eV": {"r²SCAN": 1.23, "PBEsol": 1.27, "RPBE": 1.13}}}], "result": {"in the perfect crystal": {"carried_in_r²SCAN_by": "Ar in place of Cu, with one Cu vacancy", "activation_energy_eV": {"r²SCAN": 1.31, "PBEsol": 1.44, "RPBE": 1.14}}, "along [001]": {"carried_in_r²SCAN_by": "Ar as an interstitial, or on a site beside an interstitial Cu atom", "activation_energy_eV": {"r²SCAN": 1.81, "PBEsol": 1.76, "RPBE": 1.73}}, "along [1-30]": {"carried_in_r²SCAN_by": "Ar as an interstitial, or on a site beside an interstitial Cu atom", "activation_energy_eV": {"r²SCAN": 2.1, "PBEsol": 2.0, "RPBE": 1.97}}, "segregation_energy_eV_negative_if_bound": {"r²SCAN": -2.43, "PBEsol": -2.2, "RPBE": -2.25}, "easiest_top_over_the_lowest_state_in_the_perfect_crystal_eV": {"r²SCAN": -0.62, "PBEsol": -0.44, "RPBE": -0.52}, "easiest_direction_less_the_perfect_crystal_eV": {"r²SCAN": 0.5, "PBEsol": 0.32, "RPBE": 0.58}, "agreement": "The methods agree on the sign. In r²SCAN, PBEsol and RPBE the activation energy is higher along the boundary. They span 0.26 eV, or 45% of the largest.", "with_the_segregation_energy_counted": {"about": "That difference plus the segregation energy is the change in the activation energy of the flux of Ar, while it's dilute and in equilibrium with the perfect crystal. A strongly bound one soon fills its sites, and then gains less.", "easiest_direction_less_the_perfect_crystal_eV": {"r²SCAN": -1.92, "PBEsol": -1.88, "RPBE": -1.67}, "agreement": "The methods agree on the sign. In r²SCAN, PBEsol and RPBE that flux has a lower activation energy along the boundary. They span 0.25 eV, or 13% of the largest."}, "log10_rates": {"about": "The common logarithm of (kT/h) exp(−E/kT), per second, with that activation energy as E. The prefactor is assumed, and entropies and correlation are left out, so it may be off by a few powers of ten.", "at_100_C": {"easiest direction": {"r²SCAN": -11.6, "PBEsol": -10.9, "RPBE": -10.5, "spread": 1.1}, "perfect crystal": {"r²SCAN": -4.8, "PBEsol": -6.6, "RPBE": -2.5, "spread": 4.1}}, "at_400_C": {"easiest direction": {"r²SCAN": -0.4, "PBEsol": -0.0, "RPBE": 0.2, "spread": 0.6}, "perfect crystal": {"r²SCAN": 3.3, "PBEsol": 2.4, "RPBE": 4.6, "spread": 2.2}}}}, "structures": {"of": "Ar as an interstitial, or on a site beside an interstitial Cu atom, at the boundary, relaxed in r²SCAN", "cell_A": [[7.1513, 5.6536, 0.0], [-7.1513, 5.6536, 0.0], [0.0, 0.0, 23.2678]], "boundary_at_z_A": 11.63, "symbols": "Cu Cu Cu Cu Cu Cu Cu Cu Cu Cu Cu Cu Cu Cu Cu Cu Cu Cu Cu Cu Cu Cu Cu Cu Cu Cu Cu Cu Cu Cu Cu Cu Cu Cu Cu Cu Cu Cu Cu Cu Cu Cu Cu Cu Cu Cu Cu Cu Cu Cu Cu Cu Cu Cu Cu Cu Cu Cu Cu Cu Cu Cu Cu Cu Cu Cu Cu Cu Cu Cu Cu Cu Cu Cu Cu Cu Cu Cu Cu Cu Cu Cu Cu Cu Cu Cu Cu Cu Cu Cu Cu Cu Cu Cu Cu Cu Cu Cu Cu Cu Cu Cu Cu Cu Cu Cu Cu Cu Cu Cu Cu Cu Cu Cu Cu Cu Cu Cu Cu Cu Cu Cu Cu Cu Cu Cu Cu Cu Cu Cu Cu Cu Cu Cu Cu Cu Cu Cu Cu Cu Cu Cu Cu Cu Cu Cu Cu Cu Cu Cu Cu Cu Cu Cu Cu Cu Cu Cu Cu Cu Ar", "lowest_form_A": [[-0.89, 10.37, 0.0], [-2.68, 6.55, 0.0], [-2.68, 8.78, 1.15], [-0.89, 7.06, 1.56], [-0.89, 7.06, 21.7], [-2.68, 8.78, 22.12], [2.68, 4.71, 0.0], [0.89, 0.9, 0.0], [0.89, 3.13, 1.15], [2.68, 1.4, 1.56], [2.68, 1.4, 21.7], [0.89, 3.13, 22.12], [2.68, 10.37, 0.0], [0.89, 6.55, 0.0], [0.89, 8.78, 1.15], [2.68, 7.06, 1.56], [2.68, 7.06, 21.7], [0.89, 8.78, 22.12], [6.26, 10.37, 0.0], [4.47, 6.55, 0.0], [4.47, 8.78, 1.15], [6.26, 7.06, 1.56], [6.26, 7.06, 21.7], [4.47, 8.78, 22.12], [-2.68, 11.01, 2.08], [-0.9, 9.35, 2.68], [-2.69, 7.6, 3.27], [-0.9, 5.92, 3.8], [-2.68, 9.88, 4.35], [-0.9, 8.18, 4.92], [-2.7, 6.48, 5.5], [-0.87, 10.44, 6.04], [-2.68, 8.74, 6.58], [-0.89, 7.05, 7.15], [-2.65, 10.98, 7.7], [-0.89, 9.31, 8.29], [-2.69, 7.56, 8.75], [-0.95, 5.93, 9.4], [-2.7, 9.96, 9.98], [-1.12, 8.18, 10.42], [-2.65, 6.46, 11.62], [-1.12, 8.18, 12.84], [-2.7, 9.96, 13.29], [-0.95, 5.93, 13.87], [-2.69, 7.56, 14.52], [-0.88, 9.32, 14.98], [-2.64, 10.98, 15.56], [-0.88, 7.05, 16.12], [-2.68, 8.74, 16.68], [-0.87, 10.44, 17.23], [-2.7, 6.48, 17.77], [-0.89, 8.18, 18.35], [-2.68, 9.89, 18.92], [-0.9, 5.92, 19.47], [-2.69, 7.6, 20.0], [-0.9, 9.35, 20.59], [-2.68, 11.01, 21.19], [0.89, 5.35, 2.09], [2.68, 3.69, 2.69], [0.89, 1.94, 3.27], [2.68, 0.27, 3.8], [0.89, 4.23, 4.36], [2.67, 2.52, 4.94], [0.9, 0.82, 5.5], [2.69, 4.79, 6.04], [0.9, 3.09, 6.64], [2.64, 1.38, 7.2], [0.9, 5.38, 7.7], [2.7, 3.66, 8.27], [0.9, 1.92, 8.99], [2.67, 0.23, 9.51], [0.9, 4.29, 9.82], [2.89, 2.44, 10.44], [0.9, 2.86, 11.64], [2.69, 4.62, 11.64], [2.9, 2.44, 12.82], [0.9, 4.3, 13.45], [2.67, 0.23, 13.76], [0.9, 1.92, 14.27], [2.7, 3.66, 14.99], [0.9, 5.39, 15.57], [2.64, 1.38, 16.06], [0.9, 3.09, 16.63], [2.69, 4.79, 17.23], [0.9, 0.82, 17.77], [2.67, 2.53, 18.33], [0.9, 4.23, 18.9], [2.68, 0.27, 19.47], [0.9, 1.95, 20.0], [2.68, 3.69, 20.58], [0.9, 5.36, 21.18], [0.89, 11.01, 2.08], [2.68, 9.35, 2.68], [0.89, 7.6, 3.26], [2.69, 5.92, 3.8], [0.9, 9.88, 4.34], [2.69, 8.18, 4.92], [0.9, 6.48, 5.46], [2.67, 10.44, 6.04], [0.9, 8.75, 6.58], [2.68, 7.05, 7.15], [0.9, 10.99, 7.78], [2.68, 9.31, 8.29], [0.9, 7.62, 8.82], [2.74, 5.93, 9.4], [0.9, 9.81, 10.06], [2.92, 8.17, 10.43], [0.9, 11.86, 11.62], [2.75, 10.29, 11.63], [2.92, 8.18, 12.84], [0.9, 9.82, 13.21], [2.74, 5.93, 13.87], [0.9, 7.62, 14.45], [2.68, 9.32, 14.98], [0.9, 10.99, 15.48], [2.68, 7.05, 16.12], [0.9, 8.75, 16.68], [2.67, 10.44, 17.23], [0.9, 6.48, 17.8], [2.68, 8.19, 18.35], [0.9, 9.88, 18.93], [2.69, 5.92, 19.47], [0.9, 7.6, 20.01], [2.68, 9.35, 20.59], [0.89, 11.01, 21.19], [4.47, 11.01, 2.08], [6.26, 9.35, 2.69], [4.48, 7.6, 3.27], [6.26, 5.92, 3.8], [4.47, 9.89, 4.35], [6.27, 8.18, 4.94], [4.49, 6.48, 5.5], [6.26, 10.44, 6.04], [4.47, 8.74, 6.58], [6.31, 7.03, 7.2], [4.44, 10.98, 7.7], [6.24, 9.31, 8.27], [4.48, 7.56, 8.75], [6.28, 5.88, 9.51], [4.5, 9.95, 9.98], [6.06, 8.1, 10.44], [4.44, 6.46, 11.64], [6.26, 10.28, 11.63], [6.05, 8.1, 12.83], [4.5, 9.96, 13.29], [6.28, 5.89, 13.76], [4.48, 7.56, 14.51], [6.24, 9.31, 15.0], [4.44, 10.98, 15.56], [6.31, 7.03, 16.06], [4.47, 8.74, 16.69], [6.26, 10.44, 17.23], [4.49, 6.48, 17.77], [6.27, 8.18, 18.33], [4.47, 9.89, 18.92], [6.26, 5.92, 19.47], [4.48, 7.6, 20.0], [6.26, 9.35, 20.58], [4.47, 11.01, 21.19], [-0.95, 10.3, 11.63], [0.9, 6.83, 11.64]], "top_of_the_easiest_route_A": [[-0.89, 10.37, 0.0], [-2.68, 6.55, 0.0], [-2.68, 8.78, 1.15], [-0.89, 7.06, 1.56], [-0.89, 7.06, 21.7], [-2.68, 8.78, 22.12], [2.68, 4.71, 0.0], [0.89, 0.9, 0.0], [0.89, 3.13, 1.15], [2.68, 1.4, 1.56], [2.68, 1.4, 21.7], [0.89, 3.13, 22.12], [2.68, 10.37, 0.0], [0.89, 6.55, 0.0], [0.89, 8.78, 1.15], [2.68, 7.06, 1.56], [2.68, 7.06, 21.7], [0.89, 8.78, 22.12], [6.26, 10.37, 0.0], [4.47, 6.55, 0.0], [4.47, 8.78, 1.15], [6.26, 7.06, 1.56], [6.26, 7.06, 21.7], [4.47, 8.78, 22.12], [-2.68, 11.02, 2.08], [-0.9, 9.37, 2.67], [-2.68, 7.62, 3.26], [-0.88, 5.95, 3.8], [-2.68, 9.91, 4.35], [-0.9, 8.22, 4.92], [-2.69, 6.53, 5.46], [-0.9, 10.49, 6.03], [-2.69, 8.79, 6.6], [-0.92, 7.1, 7.14], [-2.65, 11.06, 7.75], [-0.91, 9.4, 8.28], [-2.73, 7.62, 8.86], [-0.87, 6.0, 9.41], [-2.66, 9.9, 10.04], [-0.98, 8.22, 10.4], [-2.64, 6.63, 11.3], [-0.96, 7.97, 12.79], [-2.59, 9.74, 13.28], [-1.11, 5.84, 13.92], [-2.68, 7.54, 14.54], [-0.85, 9.23, 14.99], [-2.62, 10.9, 15.58], [-0.89, 6.98, 16.15], [-2.68, 8.7, 16.7], [-0.88, 10.39, 17.25], [-2.69, 6.45, 17.81], [-0.9, 8.15, 18.36], [-2.69, 9.86, 18.92], [-0.88, 5.89, 19.46], [-2.68, 7.59, 20.01], [-0.9, 9.34, 20.59], [-2.69, 11.0, 21.19], [0.89, 5.36, 2.08], [2.68, 3.71, 2.68], [0.89, 1.97, 3.27], [2.68, 0.29, 3.79], [0.9, 4.26, 4.36], [2.68, 2.57, 4.92], [0.88, 0.86, 5.5], [2.69, 4.84, 6.05], [0.9, 3.14, 6.6], [2.67, 1.44, 7.16], [0.93, 5.41, 7.76], [2.69, 3.7, 8.3], [0.9, 1.98, 8.81], [2.63, 0.35, 9.46], [0.92, 4.36, 10.03], [2.58, 2.53, 10.47], [0.92, 3.34, 12.29], [2.81, 4.63, 11.69], [2.97, 2.26, 12.77], [0.86, 5.68, 12.74], [2.69, 0.17, 13.88], [0.91, 1.87, 14.31], [2.67, 3.57, 14.9], [0.91, 5.27, 15.42], [2.65, 1.34, 16.11], [0.91, 3.05, 16.62], [2.67, 4.73, 17.18], [0.89, 0.8, 17.81], [2.67, 2.5, 18.35], [0.9, 4.19, 18.91], [2.68, 0.25, 19.49], [0.89, 1.93, 20.02], [2.68, 3.68, 20.59], [0.9, 5.35, 21.18], [0.89, 11.02, 2.08], [2.69, 9.36, 2.68], [0.9, 7.62, 3.27], [2.68, 5.95, 3.81], [0.89, 9.92, 4.33], [2.7, 8.22, 4.93], [0.91, 6.52, 5.51], [2.67, 10.49, 6.03], [0.9, 8.82, 6.55], [2.73, 7.11, 7.21], [0.87, 11.05, 7.73], [2.67, 9.38, 8.3], [0.84, 7.71, 8.66], [2.82, 5.89, 9.41], [0.88, 10.06, 9.98], [4.27, 8.5, 11.36], [0.9, 12.15, 11.77], [2.76, 10.47, 11.64], [2.72, 8.09, 13.08], [0.94, 9.82, 13.3], [2.9, 5.81, 13.88], [0.85, 7.51, 14.46], [2.64, 9.28, 15.11], [0.89, 10.95, 15.57], [2.67, 6.97, 16.1], [0.88, 8.69, 16.71], [2.66, 10.41, 17.29], [0.9, 6.42, 17.77], [2.68, 8.14, 18.35], [0.89, 9.86, 18.95], [2.68, 5.89, 19.46], [0.9, 7.58, 20.0], [2.69, 9.33, 20.58], [0.89, 11.0, 21.2], [4.47, 11.02, 2.09], [6.26, 9.36, 2.69], [4.47, 7.62, 3.27], [6.25, 5.95, 3.79], [4.47, 9.91, 4.36], [6.26, 8.21, 4.94], [4.47, 6.52, 5.5], [6.27, 10.48, 6.04], [4.48, 8.79, 6.64], [6.25, 7.09, 7.21], [4.46, 11.08, 7.64], [6.3, 9.39, 8.3], [4.49, 7.71, 8.96], [6.21, 5.98, 9.56], [4.46, 10.14, 9.8], [6.46, 8.19, 10.49], [4.62, 6.22, 11.84], [6.08, 10.38, 11.64], [6.07, 7.98, 12.85], [4.41, 9.81, 13.4], [6.29, 5.81, 13.84], [4.5, 7.51, 14.55], [6.3, 9.25, 14.96], [4.43, 10.93, 15.63], [6.31, 6.99, 16.1], [4.49, 8.7, 16.71], [6.29, 10.39, 17.21], [4.48, 6.44, 17.77], [6.28, 8.15, 18.35], [4.48, 9.86, 18.92], [6.25, 5.9, 19.48], [4.47, 7.58, 20.0], [6.26, 9.33, 20.59], [4.48, 11.0, 21.19], [-0.78, 10.24, 11.68], [1.6, 7.51, 11.0]]}, "notes_on_the_results": {"doubts": ["For Ar as an interstitial, or on a site beside an interstitial Cu atom, at the boundary: its highest hop along [001] moves 4 atoms at once, by 7.8 Å in all, in a cell only 9.1 Å wide, so its barrier may depend on that width.", "For Ar as an interstitial, or on a site beside an interstitial Cu atom, at the boundary: its highest hop along [1-30] moves 5 atoms at once, by 8.8 Å in all, in a cell only 9.1 Å wide, so its barrier may depend on that width."]}, "run_times": ["search for forms and paths on the learned potential PET-MAD, 27 runs (107 to 161 atoms): 2 to 4,745 s each on 8 vCPUs (AMD EPYC, Intel Xeon).", "search for forms and paths on the learned potential PET-MAD, 2 runs (159 to 161 atoms): 2,725 to 3,741 s each on 16 vCPUs (Intel Xeon).", "force constants on the learned potential PET-MAD, from which DFT's optimiser starts, 22 runs (159 to 161 atoms): 62 to 284 s each on 8 vCPUs (AMD EPYC, Intel Xeon).", "r²SCAN relaxations of forms, paths and saddles in the DFT code, 33 runs (159 to 161 atoms): 10 to 113 s each on one H100.", "r²SCAN single point, with a search for lower electronic states, in the DFT code, 24 runs (107 to 161 atoms): 32 to 67 s each on one H100.", "PBEsol stresses of the perfect crystal, for its lattice, in the DFT code (1 atoms): 4 s on 16 vCPUs (AMD EPYC).", "PBEsol single point, with a search for lower electronic states, in the DFT code, 10 runs (159 to 161 atoms): 24 to 39 s each on one H100.", "RPBE stresses of the perfect crystal, for its lattice, in the DFT code (1 atoms): 5 s on 16 vCPUs (AMD EPYC).", "RPBE single point, with a search for lower electronic states, in the DFT code, 10 runs (159 to 161 atoms): 27 to 32 s each on one H100.", "r²SCAN single point, with a search for lower electronic states, in the DFT code, 2 runs (108 to 160 atoms): 371 to 796 s each on 16 vCPUs (AMD EPYC).", "PBEsol single point, with a search for lower electronic states, in the DFT code (160 atoms): 453 s on 16 vCPUs (AMD EPYC).", "RPBE single point, with a search for lower electronic states, in the DFT code (160 atoms): 482 s on 16 vCPUs (AMD EPYC).", "r²SCAN relaxations of forms, paths and saddles in the DFT code, 4 runs (107 to 108 atoms): 208 to 476 s each on 8 vCPUs (AMD EPYC 9755).", "PBEsol single point, with a search for lower electronic states, in the DFT code, 4 runs (107 to 108 atoms): 311 to 699 s each on 8 vCPUs (AMD EPYC, AMD EPYC 9755).", "RPBE single point, with a search for lower electronic states, in the DFT code, 4 runs (107 to 108 atoms): 339 to 741 s each on 8 vCPUs (AMD EPYC, AMD EPYC 9755)."]}